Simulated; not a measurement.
{"formula": "Ba5OS4", "space_group": "I4", "property": "dielectric response", "method": {"name": "r²SCAN perturbation theory for the field, and r²SCAN+rVV10 finite displacements for the vibrations, at 0 K", "program": "dft", "known_error": "In our tests against measurements, in r²SCAN, electronic permittivities of main-group and closed-shell compounds were typically 4% too high (65 crystals), and static ones from 20 to 40 were 16% off (20, mostly measured at room temperature)."}, "notes": ["The indices and the reflectance, at normal incidence, hold well below the gap and above the vibrations, and the polarisability is by Clausius and Mossotti's relation. A single permittivity is a mean over directions, and the single index and the reflectance follow from the mean electronic permittivity. The principal indices are listed lowest first, and the birefringence is their spread.", "Tensors have x along a and y in the plane of a and b, and a Born tensor is that of the atom at its site's listed position, with a row for each direction of the field. An element's sites are numbered in the structure's order.", "The listed frequencies are harmonic, at Γ and transverse, with each degenerate set given once. Stability away from Γ wasn't calculated.", "The static permittivity is for a cell that keeps its shape, so it leaves out any part from a piezoelectric strain.", "The remaining notes are on the crystal's structure and ground state.", "The gap in r²SCAN+rVV10 is typically 20 to 30% too narrow, by our tests."], "structure": {"cell": {"a": 9.801, "c": 6.342}, "sites": [["Ba", "2a", 0, 0, 0], ["Ba", "8c", 0.0901, 0.2789, 0.4544], ["O", "2a", 0, 0, 0.4013], ["S", "8c", 0.0945, 0.3002, 0.9507]], "relaxed_in": "r²SCAN+rVV10", "starting_structure": "a calculated one from the Alexandria database"}, "values": {"static_permittivity": 20.4, "electronic_permittivity": 4.37, "ionic_permittivity": 16.0, "refractive_index": 2.09, "principal_refractive_indices": [2.088, 2.088, 2.094], "birefringence": 0.006, "reflectance_below_the_gap": 0.124, "electronic_polarisability_Å3_per_formula_unit": 38.5, "static_permittivity_tensor": [[24.3, 0, 0], [0, 24.3, 0], [0, 0, 12.6]], "electronic_permittivity_tensor": [[4.36, 0, 0], [0, 4.36, 0], [0, 0, 4.39]], "born_charges_e": [{"site": "Ba1", "mean": 2.52, "tensor": [[2.59, 0.03, 0], [-0.03, 2.59, 0], [0, 0, 2.38]]}, {"site": "Ba2", "mean": 2.58, "tensor": [[2.62, -0.07, 0.04], [-0.06, 2.52, 0.09], [0.04, 0.1, 2.6]]}, {"site": "O", "mean": -2.68, "tensor": [[-2.7, 0, 0], [0, -2.7, 0], [0, 0, -2.63]]}, {"site": "S", "mean": -2.54, "tensor": [[-2.52, -0.08, 0.02], [-0.07, -2.57, 0.05], [0.02, 0.06, -2.54]]}], "infrared_active_frequencies_cm-1": [65, 80, 82, 91, 105, 106, 146, 160, 162, 174, 180, 219, 223, 253], "permittivity_that_each_adds": [7.91, 0.16, 0.08, 0.09, 0.53, 0.02, 3.18, 2.13, 0.0, 0.1, 1.16, 0.23, 0.28, 0.19], "other_optical_frequencies_cm-1": [51, 76, 116, 175, 185, 208], "highest_polar_longitudinal_frequency_cm-1": 307}, "ground_state": {"method": "r²SCAN+rVV10", "program": "dft", "energy_above_hull_meV_per_atom": 62, "magnetic_order": "none"}, "notes_on_the_results": {"notes": ["Of the 16.0 that the ions add to the mean permittivity, 7.91 comes from the vibration at 65 cm⁻¹ (kinetic energy 79% Ba and 14% O), 3.18 from that at 146 cm⁻¹ (55% S, 25% Ba and 20% O) and 2.13 from that at 160 cm⁻¹ (79% S and 21% Ba). The polar vibrations' mean frequency, weighted by what each adds and taken over inverse squares, is 85 cm⁻¹.", "The lowest optical vibration's kinetic energy is 100% Ba, and the highest one's 64% O and 34% S."]}, "run_times": {"this_property": ["r²SCAN+rVV10 finite-difference Γ-point phonons with their ground state (10 atoms, 45 k-points): 44 s on 16 vCPUs (AMD EPYC).", "r²SCAN DFPT permittivity and Born charges with their ground state (10 atoms, 45 k-points, further k-points of its own for the field's response): 23 s on 4 vCPUs (Intel Xeon 6975P-C).", "Together these used 13 vCPU-minutes."]}}